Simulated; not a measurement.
{"formula": "ScNi9Sb2", "space_group": "P4/mmm", "property": "orbital make-up of the electronic states", "method": {"name": "r²SCAN, with Löwdin's projections of the states", "program": "our DFT code", "known_error": "In our tests on 61 crystals, our DFT code and VASP agreed within 0.05 eV on a centre and 1 point on a share nine times in ten, but another choice of orbitals often changes a share by 10 to 60% of itself, and typically moves a centre by 0.1 eV, or by 0.3 for an early metal's d and 0.7 for a metal's p."}, "notes": ["Our DFT code projects the states on free atoms' orbitals, made orthogonal by Löwdin's method, and our own script averages over energy, so counts and shares are approximate.", "A shell's centre is the mean energy of the middle 80% of its filled states, over all its element's atoms, and its marks are the means around their 10% and 90% points. Its count includes its share of the bonds, so a formally empty shell has one too.", "Energies are from the Fermi level, and states are counted down to −12 eV, or −17 for Sc 3d, Sb 5s and Sb 5p. A shell may have gaps between its marks, so its centre is a mean and needn't be a level. Weight in a distant band can pull a mark far out, and the centre too.", "Densities of states are of both spins, and are converged to about 5%, except beside narrow peaks and in dips. Those at the Fermi level are averaged over about 0.1 eV, so beside a steep edge they take in its tail.", "The rest of the states lies in shells that aren't named, such as most elements' outer s, or in no orbital, as between the atoms. Most metals' empty p shells aren't projected on, so their neighbours' counts and shares take in part of that weight.", "The d shell of Sc is wide enough to take in part of the neighbours' states, so its weight in the filled states and at the Fermi level can be too high.", "These states are calculated without spin–orbit coupling, which would split Sb 5p."], "structure": {"cell": {"a": 3.693, "c": 10.985}, "sites": [["Sc", "1a", 0, 0, 0], ["Ni", "1c", 0.5, 0.5, 0], ["Ni", "2e", 0, 0.5, 0.5], ["Ni", "2h", 0.5, 0.5, 0.3369], ["Ni", "4i", 0, 0.5, 0.1678], ["Sb", "2g", 0, 0, 0.3303]], "relaxed_in": "r²SCAN", "starting_structure": "a calculated one from the Alexandria database"}, "values": {"filled_shells": {"Sc 3d": {"electrons_per_atom": 2.0, "centre_eV": -2.61, "lower_mark_eV": -4.4, "upper_mark_eV": -1.1}, "Ni 3d": {"electrons_per_atom": 8.9, "centre_eV": -1.97, "lower_mark_eV": -3.6, "upper_mark_eV": -0.8}, "Sb 5s": {"electrons_per_atom": 1.6, "centre_eV": -11.07, "lower_mark_eV": -12.7, "upper_mark_eV": -4.3}, "Sb 5p": {"electrons_per_atom": 3.5, "centre_eV": -5.52, "lower_mark_eV": -7.6, "upper_mark_eV": -2.5}}, "states_at_the_fermi_level_per_eV_per_atom": 0.36, "mean_states_per_eV_per_atom_in_ranges_from_the_fermi_level": {"−1.5 to 0 eV": 1.84, "−0.3 to 0 eV": 0.52, "0 to 0.3 eV": 0.55, "0 to 1.5 eV": 0.48}, "shares_at_the_fermi_level_percent": {"Ni 3d": 80, "Sb 5p": 14, "Sc 3d": 2, "the rest": 5}, "states_at_the_fermi_level_per_eV_per_atom_of_its_element": {"Sc 3d": 0.077, "Ni 3d": 0.39, "Sb 5s": 0.007, "Sb 5p": 0.3}}, "ground_state": {"method": "r²SCAN", "program": "our DFT code", "energy_above_hull_meV_per_atom": 92, "magnetic_order": "none"}, "notes_on_the_results": {"notes": ["Within 1.5 eV of the Fermi level the density of states, per eV and atom and averaged over about 0.1 eV, is highest (4.00) at −1.45 eV. It stays above half of that from −1.73 to −0.98 eV, which reaches beyond those 1.5 eV. Within 1.5 eV of the Fermi level it is lowest (0.33) at −0.05 eV."]}, "run_times": {"this_property": ["Our DFT code, r²SCAN single point with density of states (12 atoms, 400 k-points, 1,944-point k-mesh for the density of states): 30 s on 16 vCPUs (AMD EPYC)."]}}